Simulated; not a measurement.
{"material": "amorphous SiO₂/largely crystalline HfO₂ with an oxide layer of 50% La and 50% Ra", "family": "dipole layers between amorphous silica and largely crystalline hafnia", "design": {"dopant": "La", "codopant": "Ra", "share": 50}, "added_cations_1e14_per_cm2": {"La": 3.63, "Ra": 3.63}, "method": "Learned potentials made this structure. NEP89 quenched the two films, and PET-MAD relaxed them, and then, with every mass set to 25 u, melted the middle of the stack at 5000 K, held it at 3200 K for 4.5 ps, cooled it to 1400 K in 9 ps and then to 100 K, and relaxed it. r²SCAN at 500 eV (PAW, Γ point, dipole correction) then relaxed it for up to 12 steps, towards 0.12 eV/Å. Atoms tagged 0 stayed where the potentials put them, and those tagged 2 moved as one body. The undoped stacks' and crystalline oxides' values were calculated beforehand in the DFT code, with the same PAW files. A threshold shift is the vacuum step of a blank, which is the same stack with a layer of HfO₂, less this stack's.", "check_against_measurements": "This method missed its check: for six elements, differences between mean shifts were 0.32 V off, where 0.25 was allowed and predicting no change gives 0.44. That supports a large change's direction, and not its size. The other quantities are unchecked. No measured shift was compared for Ra.", "limits": "There is no silicon channel, gate metal or fixed charge, and the layer was put at the interface by hand. The potentials have no explicit long-range electrostatics. PET-MAD's energies favour large dipoles more than r²SCAN's do, so it probably exaggerates differences between layers. The slab's free faces can set its gap. The melt's height is fixed by an assumed volume for each oxide, which the added thickness mostly repeats.", "note": "This is one small glass. Its step scatters from glass to glass by 0.6 to 1.2 V, depending on the layer, so only the mean of many is a prediction. A state's shares are as the DFT code divides it among the atoms, and another division would give other shares.", "zero_of_the_shifts": "The blank only adds HfO₂ to HfO₂, which should shift nothing, yet its vacuum step lies 0.26 ± 0.05 V from that of the stack with no layer, for an unknown cause. So the zero of these shifts is unsure by about that much, and those from the blank were mostly more negative than the measured ones.", "threshold_shift_of_all_cells_V": {"mean": -1.103, "standard_error": 0.084, "cells": 127, "mean_from_the_stack_with_no_layer": -0.842}, "r2SCAN": {"vacuum_step_hafnia_less_silica_eV": -0.588, "slab_gap_eV": 3.088, "highest_filled_state_shares": {"O": 0.91, "Si": 0.0, "Hf": 0.03, "La": 0.04, "Ra": 0.02}, "lowest_empty_state_shares": {"O": 0.39, "Si": 0.02, "Hf": 0.01, "La": 0.37, "Ra": 0.21}, "threshold_shift_V": -0.583, "largest_force_left_eV_per_angstrom": 0.04, "dopants": {"La": {"effective_coordination_number": 4.53, "oxygen_bond_angstrom": 2.36, "share_of_its_oxygens_on_Si": 0.47, "share_of_its_oxygens_on_Hf": 0.47}, "Ra": {"effective_coordination_number": 5.79, "oxygen_bond_angstrom": 2.767, "share_of_its_oxygens_on_Si": 0.14, "share_of_its_oxygens_on_Hf": 0.86}}, "Si_O_Si_bridges": 44, "oxygens_on_one_Si": 8, "O_O_bonds": 0}, "structure_from_the_learned_potentials": {"cell_angstrom": [10.5, 10.5, 30.0], "elements": "O O O O O Si Si O O O O O O O Si O O Si O O O Si Si Si Si O O Si O O O Si O Si O O O O O O O Si O O O Si O Si O O Si Si O O Si O Si O O Si Si O O O Si O Si O O Si O Si Hf Hf Hf Hf Hf O O O O Hf O O Hf O Hf Hf Hf O O O O Hf O Hf O O O O O O O O O O O O O O O Hf Hf O Hf O Hf O O O Hf O Hf O O O O Hf O Hf O Hf Hf Hf O O O O O O O O O Hf O O La La O Ra Ra Ra O O O O O O La O Ra La", "tags": "111011110011111000011110100010110000011011011000010000010010110001100001212121212122212122111222111222212211211212212212111122111111212212212211111111111111111111", "positions_angstrom": [[3.02, 8.475, 12.658], [2.338, 7.532, 10.345], [2.1, 4.539, 10.167], [6.349, 4.383, 5.87], [6.97, 9.043, 9.382], [4.995, 5.418, 12.918], [3.184, 1.016, 11.065], [2.541, 0.145, 14.229], [3.03, 7.819, 6.222], [0.044, 4.913, 8.6], [10.488, 0.198, 10.156], [7.606, 3.042, 12.238], [0.653, 9.836, 12.698], [6.449, 5.361, 12.115], [1.954, 9.274, 13.582], [4.617, 9.996, 6.39], [5.6, 1.878, 5.876], [1.66, 4.864, 8.656], [2.139, 3.711, 7.624], [6.028, 3.092, 10.252], [7.956, 8.018, 12.011], [6.25, 3.73, 11.709], [2.474, 8.864, 9.48], [7.954, 4.515, 6.134], [7.872, 8.099, 10.432], [3.749, 8.804, 8.571], [10.024, 2.492, 7.556], [2.183, 3.877, 6.003], [3.788, 1.915, 9.893], [4.959, 3.397, 7.949], [1.716, 1.591, 11.604], [9.127, 3.01, 11.649], [3.728, 3.622, 5.573], [8.817, 10.15, 6.27], [9.662, 0.844, 5.538], [1.021, 2.878, 5.408], [1.15, 9.013, 8.569], [4.122, 1.088, 12.375], [7.08, 6.74, 9.769], [2.187, 6.271, 8.061], [9.982, 4.179, 12.377], [4.137, 0.723, 13.988], [5.723, 0.973, 8.349], [9.437, 8.374, 9.927], [2.752, 10.08, 10.515], [6.803, 7.678, 8.421], [1.872, 5.429, 5.595], [10.202, 9.527, 9.052], [5.679, 7.827, 7.252], [1.678, 8.193, 14.735], [5.149, 3.364, 6.322], [10.038, 2.383, 5.928], [9.385, 9.998, 7.771], [8.171, 4.303, 7.749], [5.798, 0.552, 6.766], [4.08, 1.913, 15.119], [9.48, 3.697, 8.498], [8.848, 3.365, 5.388], [9.728, 1.586, 12.193], [4.233, 8.568, 7.057], [2.548, 7.136, 11.859], [9.159, 3.15, 10.023], [7.244, 10.468, 6.387], [8.555, 5.945, 5.617], [9.135, 7.288, 6.337], [5.17, 10.109, 14.351], [5.159, 2.312, 9.106], [8.223, 7.359, 7.696], [0.26, 7.228, 6.514], [1.817, 6.752, 6.55], [8.934, 8.699, 5.535], [0.375, 0.597, 11.653], [0.982, 1.324, 24.176], [5.136, 4.678, 20.551], [3.576, 3.075, 23.091], [10.421, 8.369, 20.51], [8.825, 6.575, 23.068], [6.278, 2.928, 20.72], [2.46, 4.823, 22.796], [1.422, 5.103, 19.293], [7.705, 4.826, 22.783], [2.336, 3.165, 19.292], [4.947, 3.079, 24.564], [7.389, 10.069, 24.601], [6.241, 1.323, 24.187], [9.033, 10.019, 20.924], [3.577, 6.576, 23.088], [7.505, 3.187, 18.995], [8.823, 10.074, 23.067], [2.134, 3.072, 24.612], [7.116, 3.867, 17.064], [2.094, 9.876, 17.336], [4.068, 8.373, 18.799], [6.242, 4.824, 24.184], [10.192, 3.074, 24.543], [0.986, 4.822, 24.178], [4.21, 6.317, 16.913], [8.938, 3.1, 20.884], [9.202, 4.494, 18.702], [4.986, 1.331, 22.606], [4.987, 8.325, 22.604], [7.39, 6.575, 24.599], [2.132, 6.575, 24.605], [3.814, 10.022, 20.949], [7.706, 8.324, 22.78], [10.234, 1.328, 22.586], [6.685, 5.08, 19.482], [1.677, 7.868, 19.65], [10.234, 8.328, 22.588], [4.84, 3.751, 12.621], [3.705, 3.082, 20.924], [6.243, 8.322, 24.183], [2.925, 6.548, 15.371], [7.39, 3.076, 24.601], [0.986, 8.326, 24.176], [6.895, 7.989, 19.67], [3.575, 10.078, 23.087], [4.946, 10.078, 24.559], [6.144, 10.324, 20.054], [2.131, 10.075, 24.608], [2.53, 9.802, 19.294], [9.493, 6.574, 20.91], [4.984, 1.442, 20.312], [9.479, 8.473, 18.785], [10.193, 6.576, 24.542], [4.946, 6.576, 24.564], [0.953, 3.023, 20.748], [5.192, 8.418, 20.504], [0.944, 10.272, 20.372], [2.924, 6.485, 18.623], [3.937, 4.658, 18.909], [10.211, 4.72, 20.415], [8.823, 3.075, 23.068], [10.18, 1.446, 20.287], [2.458, 1.327, 22.793], [10.234, 4.823, 22.59], [8.559, 1.292, 18.956], [2.461, 8.328, 22.795], [4.984, 4.829, 22.605], [2.574, 3.328, 17.198], [10.19, 10.08, 24.541], [7.705, 1.324, 22.79], [1.682, 6.606, 16.971], [7.898, 9.784, 19.162], [2.194, 4.925, 14.656], [3.302, 1.24, 19.013], [1.922, 4.115, 12.328], [9.318, 6.493, 13.006], [0.723, 1.911, 18.48], [0.008, 4.556, 16.492], [7.244, 6.556, 17.502], [5.29, 10.207, 16.826], [5.694, 2.115, 18.413], [4.873, 5.909, 14.418], [9.296, 6.588, 15.194], [7.612, 9.489, 17.21], [3.758, 6.042, 12.044], [4.161, 6.577, 20.805], [4.89, 3.777, 16.672], [1.21, 6.462, 12.434], [10.148, 8.814, 16.395], [1.903, 1.391, 16.498]]}, "structure_after_r2SCAN": {"cell_angstrom": [10.5, 10.5, 30.0], "elements": "O O O O O Si Si O O O O O O O Si O O Si O O O Si Si Si Si O O Si O O O Si O Si O O O O O O O Si O O O Si O Si O O Si Si O O Si O Si O O Si Si O O O Si O Si O O Si O Si Hf Hf Hf Hf Hf O O O O Hf O O Hf O Hf Hf Hf O O O O Hf O Hf O O O O O O O O O O O O O O O Hf Hf O Hf O Hf O O O Hf O Hf O O O O Hf O Hf O Hf Hf Hf O O O O O O O O O Hf O O La La O Ra Ra Ra O O O O O O La O Ra La", "tags": "111011110011111000011110100010110000011011011000010000010010110001100001212121212122212122111222111222212211211212212212111122111111212212212211111111111111111111", "positions_angstrom": [[2.951, 8.436, 12.63], [2.328, 7.508, 10.308], [2.114, 4.524, 10.146], [6.349, 4.383, 5.87], [6.973, 9.062, 9.343], [4.924, 5.416, 12.911], [3.127, 1.016, 11.042], [2.42, 0.118, 14.118], [3.03, 7.819, 6.222], [0.044, 4.913, 8.6], [10.451, 0.243, 10.092], [7.547, 3.009, 12.22], [0.572, 9.788, 12.595], [6.392, 5.34, 12.116], [1.849, 9.225, 13.514], [4.617, 9.996, 6.39], [5.6, 1.878, 5.876], [1.66, 4.864, 8.656], [2.139, 3.711, 7.624], [5.959, 3.073, 10.266], [7.902, 8.085, 12.002], [6.182, 3.708, 11.728], [2.468, 8.854, 9.482], [7.954, 4.515, 6.134], [7.851, 8.141, 10.43], [3.749, 8.804, 8.571], [10.024, 2.492, 7.556], [2.183, 3.877, 6.003], [3.729, 1.878, 9.834], [4.959, 3.397, 7.949], [1.65, 1.583, 11.567], [9.067, 2.972, 11.625], [3.728, 3.622, 5.573], [8.817, 10.15, 6.27], [9.662, 0.844, 5.538], [1.021, 2.878, 5.408], [1.15, 9.013, 8.569], [4.063, 1.114, 12.34], [7.062, 6.765, 9.775], [2.187, 6.271, 8.061], [9.94, 4.125, 12.331], [4.027, 0.692, 13.948], [5.723, 0.973, 8.349], [9.424, 8.388, 9.927], [2.706, 10.069, 10.515], [6.803, 7.678, 8.421], [1.872, 5.429, 5.595], [10.202, 9.527, 9.052], [5.679, 7.827, 7.252], [1.506, 8.17, 14.665], [5.149, 3.364, 6.322], [10.038, 2.383, 5.928], [9.385, 9.998, 7.771], [8.171, 4.303, 7.749], [5.798, 0.552, 6.766], [3.924, 1.872, 15.07], [9.48, 3.697, 8.498], [8.848, 3.365, 5.388], [9.645, 1.534, 12.168], [4.233, 8.568, 7.057], [2.509, 7.096, 11.823], [9.111, 3.124, 9.994], [7.244, 10.468, 6.387], [8.555, 5.945, 5.617], [9.135, 7.288, 6.337], [5.037, 10.058, 14.298], [5.119, 2.299, 9.107], [8.223, 7.359, 7.696], [0.26, 7.228, 6.514], [1.817, 6.752, 6.55], [8.934, 8.699, 5.535], [0.317, 0.582, 11.61], [0.721, 1.167, 24.106], [4.826, 4.514, 20.462], [3.316, 2.917, 23.022], [10.129, 8.215, 20.433], [8.564, 6.417, 22.998], [5.995, 2.782, 20.651], [2.199, 4.666, 22.726], [1.082, 4.948, 19.183], [7.444, 4.668, 22.714], [2.026, 3.012, 19.217], [4.686, 2.921, 24.495], [7.128, 9.911, 24.532], [5.98, 1.166, 24.118], [8.744, 9.858, 20.865], [3.316, 6.419, 23.019], [7.221, 3.05, 18.895], [8.562, 9.917, 22.997], [1.873, 2.915, 24.543], [6.924, 3.638, 16.921], [1.788, 9.739, 17.281], [3.758, 8.225, 18.73], [5.981, 4.667, 24.115], [9.931, 2.917, 24.473], [0.725, 4.664, 24.108], [3.923, 6.169, 16.886], [8.654, 2.956, 20.825], [8.874, 4.376, 18.671], [4.726, 1.173, 22.536], [4.726, 8.167, 22.535], [7.13, 6.417, 24.529], [1.871, 6.417, 24.535], [3.527, 9.883, 20.891], [7.445, 8.166, 22.711], [9.973, 1.17, 22.517], [6.27, 4.898, 19.256], [1.396, 7.717, 19.619], [9.974, 8.171, 22.518], [4.777, 3.741, 12.631], [3.41, 2.919, 20.852], [5.982, 8.164, 24.113], [2.667, 6.464, 15.351], [7.129, 2.918, 24.531], [0.725, 8.168, 24.106], [6.612, 7.818, 19.658], [3.314, 9.92, 23.018], [4.685, 9.92, 24.49], [5.778, 10.161, 19.81], [1.87, 9.918, 24.539], [2.236, 9.653, 19.23], [9.218, 6.417, 20.866], [4.698, 1.301, 20.23], [9.2, 8.296, 18.718], [9.932, 6.418, 24.473], [4.685, 6.419, 24.495], [0.661, 2.866, 20.68], [4.893, 8.265, 20.416], [0.645, 10.128, 20.287], [2.606, 6.339, 18.57], [3.574, 4.503, 18.868], [9.918, 4.572, 20.347], [8.562, 2.918, 22.998], [9.878, 1.289, 20.217], [2.198, 1.169, 22.723], [9.973, 4.665, 22.52], [8.238, 1.137, 18.934], [2.2, 8.171, 22.725], [4.724, 4.672, 22.536], [2.276, 3.188, 17.124], [9.929, 9.923, 24.472], [7.444, 1.166, 22.72], [1.4, 6.526, 16.897], [7.607, 9.596, 19.092], [1.998, 4.83, 14.594], [3.017, 1.084, 18.924], [1.88, 4.085, 12.332], [9.217, 6.432, 12.942], [0.411, 1.779, 18.407], [-0.282, 4.411, 16.496], [7.009, 6.46, 17.375], [4.987, 10.132, 16.834], [5.37, 2.037, 18.345], [4.708, 5.904, 14.395], [9.066, 6.44, 15.056], [7.327, 9.332, 17.168], [3.726, 6.014, 11.974], [3.87, 6.419, 20.737], [4.669, 3.669, 16.651], [1.172, 6.418, 12.377], [9.878, 8.674, 16.293], [1.658, 1.252, 16.43]]}, "run_times": ["melt and quench of 2 cells with the learned potential PET-MAD, 64 runs (162 atoms): 2,928 to 5,736 s each on 4 vCPUs (AMD EPYC, Intel Xeon).", "r²SCAN relaxation, 128 runs (162 atoms): 255 to 2,929 s each on 16 vCPUs (AMD EPYC, Intel Xeon).", "HSE06 single point, 4 runs (162 atoms): 498 to 577 s each on 16 vCPUs (AMD EPYC)."]}